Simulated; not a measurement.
{"formula": "BaCu2P2Se6", "space_group": "P-1", "property": "effective masses", "method": {"name": "r²SCAN+rVV10 without spin–orbit coupling or phonons, as the bare bands' conductivity masses, averaged over each edge's carriers at 300 K", "program": "The DFT code and BoltzTraP2 26.3.1", "known_error": "In our tests against HSE06 with spin–orbit coupling, r²SCAN's mean masses were 8% off for the electrons of 12 semiconductors and 13% off for the holes of nine, which were mostly too light."}, "notes": ["A carrier's mass is the harmonic mean over directions.", "The distance to the next band is the least at one k-point, among the states within 0.1 eV of the edge.", "Coordinates of k are in the reciprocal axes of the conventional cell.", "The remaining notes are on the crystal's structure and ground state.", "r²SCAN+rVV10 puts Cu's and Ag's filled d levels too high, so such a compound's gap is typically 0.6 to 1.1 eV too narrow, and can close."], "structure": {"cell": {"a": 6.338, "b": 6.912, "c": 7.337, "alpha": 101.7, "beta": 106.45, "gamma": 105.33}, "sites": [["Ba", "1a", 0, 0, 0], ["Cu", "2i", 0.1659, 0.9255, 0.5514], ["P", "2i", 0.111, 0.4696, 0.6348], ["Se", "2i", 0.1386, 0.6731, 0.2402], ["Se", "2i", 0.2857, 0.2625, 0.5156], ["Se", "2i", 0.3554, 0.7975, 0.8164]], "relaxed_in": "r²SCAN+rVV10", "starting_structure": "a calculated one from the Alexandria database"}, "values": {"electron_mass_mₑ": 0.56, "electron_masses_by_direction_mₑ": {"at 19° from [111]": 0.24, "at 18° from [11−1]": 0.97, "at 12° from [1−10]": 4.2}, "electron_density_of_states_mass_mₑ": 1.1, "effective_density_of_conduction_states_at_300_K_per_cm3": 2.8e+19, "conduction_bottom_at": "zone-boundary point k = (0, 0, 0.5)", "distance_to_the_next_conduction_band_eV": 0.61, "hole_mass_mₑ": 2.0, "hole_masses_by_direction_mₑ": {"at 13° from [111]": 1.2, "at 8° from [1−11]": 2.9, "at 12° from [10−1]": 3.1}, "hole_density_of_states_mass_mₑ": 3.9, "effective_density_of_valence_states_at_300_K_per_cm3": 1.9e+20, "valence_top_at": "zone-boundary point k = (0.5, 0, −0.5)", "distance_to_the_next_valence_band_eV": 0.19}, "ground_state": {"method": "r²SCAN+rVV10", "program": "dft", "energy_above_hull_meV_per_atom": 107, "magnetic_order": "none"}, "run_times": {"this_property": ["r²SCAN+rVV10 single point with band energies, 5 runs (11 atoms, 36 k-points): from 13 s (bands at 264 k-points) to 18 s (bands at 320 k-points) on 16 vCPUs (AMD EPYC), summing to 78 s.", "BoltzTraP2, band interpolation and Boltzmann transport (11 atoms, 5 bands, 618 irreducible k-points): 9 s on 4 vCPUs (AMD EPYC).", "Together these used 21 vCPU-minutes."]}}